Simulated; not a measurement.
{"formula": "Ba4SrCa5", "space_group": "P4/mmm", "property": "Bader charges", "method": {"name": "r²SCAN, with Bader's analysis of the density", "program": "our DFT code", "known_error": "In our tests on over 100 crystals, our DFT code's and VASP's mean charges of an element differed by 0.01 e in the median, and by about 0.3 e at most, in perchlorates, where our DFT code's match a calculation with all the electrons."}, "notes": ["Sites are numbered by element in the order of the structure's list, and are given only where an element's atoms differ by 0.05 e or more.", "A Bader charge is not an oxidation state: in a salt it's usually smaller, and in an alloy it also counts how the atoms share the space.", "Our own script averages the atoms' charges, and gives any maximum of the density on a bond between two like atoms of a non-metal or metalloid to those atoms.", "Electrons between the atoms, as in an electride, count as an atom's unless the density has a maximum there."], "caution": "The crystal's structure or ground state is in some doubt; see the notes after the results.", "values": {"mean_charges_e": {"Ba": 0.64, "Sr": 0.87, "Ca": -0.69}, "charges_of_unlike_sites_e": {"Ca1": -0.65, "Ca2": -0.76, "Ca3": -0.63}, "mean_basin_volumes_Å3": {"Ba": 45.6, "Sr": 34.0, "Ca": 63.9}}, "structure": {"cell": {"a": 4.781, "c": 23.442}, "sites": [["Ba", "2g", 0, 0, 0.1936], ["Ba", "2g", 0, 0, 0.3976], ["Sr", "1a", 0, 0, 0], ["Ca", "1d", 0.5, 0.5, 0.5], ["Ca", "2h", 0.5, 0.5, 0.0924], ["Ca", "2h", 0.5, 0.5, 0.2956]], "relaxed_in": "r²SCAN", "starting_structure": "a calculated one from the Alexandria database"}, "ground_state": {"method": "r²SCAN", "program": "our DFT code", "energy_above_hull_meV_per_atom": 53, "magnetic_order": "none", "kind_of_order_is_decided_in_this_method": false}, "notes_on_the_results": {"notes": ["The remaining notes are on the crystal's structure and ground state.", "A rougher run with a net moment of 1 μB held in the primitive cell lay 26 meV per atom lower, so a state with moments probably lies lower.", "In the search of magnetic orders, one start lost its moments as it relaxed, and ended about 30 meV per atom below the ground state that is given, in another structure. So the crystal has a lower form."]}, "run_times": {"this_property": ["Our DFT code, r²SCAN single point with Bader charges (10 atoms, 256 k-points): 36 s on 4 vCPUs (AMD EPYC)."]}}